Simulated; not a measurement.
{"formula": "Ca4GaAl3", "space_group": "Pmm2", "property": "relaxed structure and formation energy", "method": {"name": "r²SCAN", "program": "dft", "known_error": "On alloys and other crystals with few anions or none in our tests, it missed measured formation enthalpies by 0.05 eV per atom and volumes by 1.5% on average. Its competing phases and elements may have used any of our builds. Put on one zero, their energies agreed within 0.13 meV per atom in nine of ten, but about one magnetic run in fifty ended in another state."}, "notes": ["A learned potential took the relaxation's first steps, and DFT finished it. No distortion of lower symmetry was looked for, except any that an order of spins or orbitals brings, so the crystal may be unstable against one.", "The hull is built from a list of measured and predicted phases of these elements, in the same method. Most of those were relaxed by a learned potential and then loosely by DFT, which in a few left the potential's cell as it was.", "The states at the Fermi level are averaged over about 0.1 eV.", "A label such as Ca1 counts that element's sites, in the structure's order.", "The formation energy is relative to fcc Ca, α-Ga and fcc Al.", "Our list of phases has no other structure of this formula, so none was compared."], "values": {"formation_energy_eV_per_atom": -0.327, "energy_above_hull_meV_per_atom": 36, "cohesive_energy_eV_per_atom": 3.07, "band_gap_eV": 0.0, "states_at_fermi_level_per_eV_per_atom": 0.44, "unenhanced_sommerfeld_coefficient_mJ_per_K2_per_mol_of_atoms": 1.04, "density_g_per_cm3": 2.38, "volume_Å3_per_atom": 27.08, "magnetic_order": "none", "dimensions_of_bonding": 3, "is_polar": true, "nearest_neighbours_Å": {"Al–Al": 2.69, "Ga–Al": 2.7, "Ca–Ga": 3.18, "Ca–Al": 3.19}, "neighbours": {"Ca1": "6 Al (4 at 3.21 and 2 at 3.27 Å), 1 Ga at 3.31 Å and 4 Ca at 3.85 Å", "Ca2": "7 Al (4 at 3.21, 2 at 3.26 and 1 at 3.39 Å) and 4 Ca at 3.87 Å", "Ca3": "5 Al (4 at 3.19 and 1 at 3.45 Å), 2 Ga at 3.23 Å and 4 Ca at 3.87 Å", "Ca4": "4 Ga at 3.18 Å, 3 Al (2 at 3.20 and 1 at 3.41 Å) and 4 Ca at 3.85 Å", "Ga": "2 Al at 2.70 Å (112° apart) and 7 Ca (4 at 3.18, 2 at 3.23 and 1 at 3.31 Å)", "Al1": "2 Ga at 2.70 Å (112° apart) and 7 Ca (4 at 3.19, 2 at 3.20 and 1 at 3.39 Å)", "Al2 and Al3": "2 Al at 2.69 Å (112° apart) and 7 Ca at 3.21 to 3.45 Å"}, "lowest_mixture_of_other_formulas": [{"formula": "CaAl2", "space_group": "Fd-3m", "share_of_atoms": 0.562, "formation_energy_eV_per_atom": -0.363, "structure_is_from": "the Materials Project"}, {"formula": "Ca28Ga11", "space_group": "Imm2", "share_of_atoms": 0.429, "formation_energy_eV_per_atom": -0.362, "structure_is_from": "the Materials Project"}, {"formula": "Ca8Ga7", "space_group": "P2_13", "share_of_atoms": 0.009, "formation_energy_eV_per_atom": -0.519, "structure_is_by_analogy": true}], "energy_above_that_mixture_meV_per_atom": 36}, "structure": {"cell": {"a": 4.107, "b": 4.475, "c": 11.789}, "sites": [["Ca", "1a", 0, 0, 0], ["Ca", "1b", 0, 0.5, 0.3038], ["Ca", "1c", 0.5, 0, 0.5079], ["Ca", "1d", 0.5, 0.5, 0.7997], ["Ga", "1a", 0, 0, 0.7193], ["Al", "1b", 0, 0.5, 0.5917], ["Al", "1c", 0.5, 0, 0.2157], ["Al", "1d", 0.5, 0.5, 0.0886]], "relaxed_in": "r²SCAN", "before_relaxation": {"source": "a calculated one from the Alexandria database", "space_group": "Pmm2", "cell": {"a": 4.177, "b": 4.468, "c": 11.731}, "sites": [["Ca", "1a", 0, 0, 0], ["Ca", "1b", 0, 0.5, 0.3012], ["Ca", "1c", 0.5, 0, 0.5054], ["Ca", "1d", 0.5, 0.5, 0.7983], ["Ga", "1a", 0, 0, 0.7175], ["Al", "1b", 0, 0.5, 0.5896], ["Al", "1c", 0.5, 0, 0.2144], ["Al", "1d", 0.5, 0.5, 0.0871]]}}, "notes_on_the_results": {"notes": ["No moments survive from a start with parallel spins."]}, "run_times": {"relaxation_and_ground_state": ["The learned potential PET-MAD, first guess at the structure, which DFT may not use (8 atoms): 11 s on 4 vCPUs (AMD EPYC).", "r²SCAN single point, 4 runs (8 atoms): from 13 s (144 k-points, light settings) to 23 s (384 k-points) on 4 vCPUs (AMD EPYC), summing to 79 s.", "r²SCAN relaxation (8 atoms, 196 k-points, 6 steps): 16 s on 16 vCPUs (AMD EPYC).", "r²SCAN single point with band energies (8 atoms, 200 k-points, bands at 207 k-points): 20 s on 16 vCPUs (AMD EPYC).", "Together these used 16 vCPU-minutes."]}}